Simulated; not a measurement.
{"formula": "La6ZnSe5", "space_group": "C2/m", "property": "band gap", "method": {"name": "HSE06, without phonons or spin–orbit coupling", "program": "dft", "known_error": "In our tests HSE06 closed several narrow gaps, of up to 0.3 eV, and an optical one of 0.75 eV. A zero can also be false where the real crystal has a lower symmetry."}, "notes": ["The calculation keeps the crystal's symmetry, so it could miss a gap that needs orbitals or charges to order, or atoms to pair."], "values": {"band_gap_eV": 0.0}, "structure": {"cell": {"a": 7.503, "b": 12.966, "c": 7.472, "beta": 109.51}, "sites": [["La", "4i", 0.2482, 0, 0.7509], ["La", "8j", 0.2515, 0.3343, 0.7516], ["Zn", "2a", 0, 0, 0], ["Se", "2d", 0, 0.5, 0.5], ["Se", "4g", 0, 0.334, 0], ["Se", "4h", 0, 0.1681, 0.5]], "relaxed_in": "r²SCAN+rVV10", "starting_structure": "a calculated one from the Alexandria database"}, "ground_state": {"method": "r²SCAN+rVV10", "program": "dft", "energy_above_hull_meV_per_atom": 16, "band_gap_eV": 0.0, "magnetic_order": "none"}, "run_times": {"this_property": ["HSE06 single point with band energies (12 atoms, 60 k-points, bands at 12 k-points): 51 s on 32 vCPUs (AMD EPYC)."]}}